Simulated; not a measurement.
{"formula": "FeIr3Ga2", "space_group": "P4/mmm", "property": "magnetic ground state among collinear orders", "method": {"name": "r²SCAN", "program": "dft", "known_error": "On metals of V to Ni other than oxides and halides in our tests, it told rightly whether a magnet has a net moment or is an antiferromagnet in 82 of 96, made strong magnets' net moments 14% too large on average, and gave moments to 13 of 22 that have no magnetic order. Its competing phases and elements may have used any of our builds. Put on one zero, their energies agreed within 0.13 meV per atom in nine of ten, but about one magnetic run in fifty ended in another state."}, "notes": ["The moments are spins alone, and a site's is that within a sphere whose radius is about 0.4 of its atom's shortest bond.", "A label such as Ir2 counts that element's sites, in the structure's order.", "The values with spin–orbit coupling rest on a further run, with no atom moved and the spins started along c. All the others leave it out.", "Moments that are too large can reverse the polarisation's sign, as they do in iron.", "r²SCAN puts the magnetic metals Cr, Fe and Co too low in energy beside many of their compounds, so one that has been made can seem unstable, most of all where that element is among its competing phases.", "In our tests r²SCAN made most magnetic metals' net moments too large, a few by over half. A weak moment can be several times too large, and even a large one may not be real."], "caution": "Some of these results are doubtful; see the notes after them.", "values": {"magnetic_order": "ferromagnetic", "kind_of_order_is_decided_in_this_method": true, "net_moment_μB_per_formula_unit": 4.37, "magnetisation_T": 0.62, "site_moments_μB": {"Fe": 3.39, "Ir2": 0.5}, "spin_polarisation_at_fermi_level_percent": -32, "with_spin_orbit": {"sizes_of_spin_moments_μB": {"Fe": 3.38, "Ir": {"from": 0.03, "to": 0.49}}, "net_spin_moment_μB_per_formula_unit": 4.36}, "without_it_on_the_same_k_points": {"sizes_of_spin_moments_μB": {"Fe": 3.39, "Ir": {"from": 0.03, "to": 0.51}}, "net_spin_moment_μB_per_formula_unit": 4.41}, "list_of_orders": [{"order": "parallel spins", "energy_meV_per_magnetic_atom": 0}, {"order": "spins opposed in none of the Fe–Fe pairs at 3.02 Å and half at 9.03 Å", "energy_meV_per_magnetic_atom": 13.7}, {"order": "spins opposed in none of the Fe–Fe pairs at 3.02 Å and all at 9.03 Å", "energy_meV_per_magnetic_atom": 17.4}, {"order": "spins opposed in all of the Fe–Fe pairs at 3.02 Å and all at 9.03 Å", "energy_meV_per_magnetic_atom": 48}]}, "structure": {"cell": {"a": 3.02, "c": 9.028}, "sites": [["Fe", "1a", 0, 0, 0], ["Ir", "1d", 0.5, 0.5, 0.5], ["Ir", "2h", 0.5, 0.5, 0.1675], ["Ga", "2g", 0, 0, 0.3303]], "relaxed_in": "r²SCAN", "starting_structure": "a calculated one from the Alexandria database"}, "ground_state": {"method": "r²SCAN", "program": "dft", "energy_above_hull_meV_per_atom": 17}, "notes_on_the_results": {"notes": ["By their coarse meshes of k-points, the list's energies can be several meV off.", "The polarisation is averaged over about 0.1 eV, and is negative since it favours the minority spin.", "This is the lowest state found from ten collinear starts. The list's distances and energies, per Fe, are from rougher runs with fewer k-points, on the structure relaxed from parallel spins. With the full k-points, and relaxed only where that promised a gain, the best other state of short period (spins opposed in none of the pairs at 3.02 Å and all at 9.03 Å) lies 28 meV per Fe higher. An order that turns over less often, as with two layers up and two down, or unevenly, as with one spin in four, lies closer to parallel spins, at +14.8 meV per Fe with the full k-points, but isn't counted as the best other state. The list leaves out further states, from +67 up."]}}